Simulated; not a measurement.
{"formula": "Li2Cd2TeO6", "space_group": "C2/m", "property": "orbital make-up of the electronic states", "method": {"name": "r²SCAN, with Löwdin's projections of the states", "program": "our DFT code", "known_error": "In our tests on 61 crystals, our DFT code and VASP agreed within 0.05 eV on a centre and 1 point on a share nine times in ten, but another choice of orbitals often changes a share by 10 to 60% of itself, and typically moves a centre by 0.1 eV, or by 0.3 for an early metal's d and 0.7 for a metal's p."}, "notes": ["Our DFT code projects the states on free atoms' orbitals, made orthogonal by Löwdin's method, and our own script averages over energy, so counts and shares are approximate.", "A shell's centre is the mean energy of the middle 80% of its filled states, over all its element's atoms, and its marks are the means around their 10% and 90% points. Its count includes its share of the bonds, so a formally empty shell has one too.", "What a shell has below the lowest energy that is counted, as in the 2s bands of N, O and F, is left out, so its count can be short.", "In our tests against measurement (in arXiv:1505.05245 and arXiv:2007.11150), r²SCAN put the d states of Zn and Cd 1.6 to 3.2 eV too high.", "Energies are from the valence-band top, and states are counted down to −12 eV, or −17 for Cd 4d and Te 5s. A shell may have gaps between its marks, so its centre is a mean and needn't be a level. Weight in a distant band can pull a mark far out, and the centre too.", "The shares of the highest filled and the lowest empty state are means over any states that are degenerate with them. Those within 0.3 eV can differ, since a flatter band nearby can outweigh that state.", "These states are calculated without spin–orbit coupling, which would split Te 5p.", "The remaining notes are on the crystal's structure and ground state.", "The gap of an oxide of Zn, Cd, In or tetravalent Sn in r²SCAN is often half the real one."], "caution": "Some of these results are doubtful; see the notes after them.", "values": {"filled_shells": {"Cd 4d": {"electrons_per_atom": 9.9, "centre_eV": -6.52, "lower_mark_eV": -7.0, "upper_mark_eV": -4.9}, "Te 5s": {"electrons_per_atom": 0.7, "centre_eV": -9.15, "lower_mark_eV": -9.3, "upper_mark_eV": -8.6}, "Te 5p": {"electrons_per_atom": 1.3, "centre_eV": -4.93, "lower_mark_eV": -6.9, "upper_mark_eV": -4.0}, "O 2p": {"electrons_per_atom": 5.2, "centre_eV": -2.33, "lower_mark_eV": -5.5, "upper_mark_eV": -0.5}}, "shares_within_0.3_eV_of_the_valence_band_top_percent": {"O 2p": 92, "Cd 4d": 7, "the rest": 1}, "shares_within_0.3_eV_of_the_conduction_band_bottom_percent": {"O 2p": 21, "Te 5s": 7, "the rest": 72}, "shares_of_the_highest_filled_state_percent": {"O 2p": 94, "Cd 4d": 6, "the rest": 1}, "shares_of_the_lowest_empty_state_percent": {"O 2p": 17, "Te 5s": 7, "the rest": 75}}, "structure": {"cell": {"a": 5.664, "b": 9.715, "c": 5.231, "beta": 104.92}, "sites": [["Li", "4g", 0, 0.1348, 0], ["Cd", "4h", 0, 0.3372, 0.5], ["Te", "2c", 0, 0, 0.5], ["O", "4i", 0.2191, 0, 0.2714], ["O", "8j", 0.1884, 0.1447, 0.719]], "relaxed_in": "r²SCAN", "starting_structure": "a calculated one from the Alexandria database"}, "ground_state": {"method": "r²SCAN", "program": "our DFT code", "energy_above_hull_meV_per_atom": 67, "magnetic_order": "none"}, "notes_on_the_results": {"notes": ["The rest of the states lies in shells that aren't named, such as most elements' outer s, or in no orbital, as between the atoms. At the conduction-band bottom it is so large that the named shells are a poor description. Most metals' empty p shells aren't projected on, so their neighbours' counts and shares take in part of that weight."]}, "run_times": {"this_property": ["Our DFT code, r²SCAN single point with density of states (11 atoms, 180 k-points, 1,584-point k-mesh for the density of states): 15 s on 16 vCPUs (Intel Xeon)."]}}